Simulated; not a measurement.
{"formula": "Ba2SrSnO", "space_group": "Imma", "property": "surface energy and work function", "of": {"face": "(1 0 1)", "terminations": ["Ba2Sn2, with Sr at 2.58 Å beneath it as cut", "Sr, with Ba2O2 at 0.13 Å beneath it as cut"]}, "method": {"name": "r²SCAN+rVV10 on a slab", "program": "dft", "known_error": "In our r²SCAN tests, work functions were 0.2 eV too low on average and up to 0.7 (37 faces of 16 crystals), and five elements' mean surface energies within 21% of measurement; compounds' are untested."}, "notes": ["The surface stress is rough: in our test on one face of a metal, it went from 0.8 to 1.9 N/m with the mesh and the thickness.", "The cut breaks 7.1 Ba–Sn (3.71 to 3.81 Å), 7.1 Sr–Sn (3.60 to 4.05 Å) and 3.5 Ba–O (2.70 Å) bonds per nm², for the two new faces together.", "The slab's two sides differ, so its energy and stress are their means, and any pair of numbers is in the order of the terminations.", "The slab is bare and stoichiometric. A learned potential (PET-OMat) chose its cut and starting positions, from which r²SCAN+rVV10 relaxed it, with its middle held. A reconstruction may have been missed, and no other thickness was tried.", "The values leave out spin–orbit coupling."], "caution": "The crystal's structure or ground state is in some doubt; see the notes after the results.", "structure": {"cell": {"a": 7.627, "b": 10.451, "c": 7.654}, "sites": [["Ba", "8g", 0.25, 0.0105, 0.25], ["Sr", "4e", 0, 0.25, 0.9766], ["Sn", "4e", 0, 0.25, 0.5057], ["O", "4a", 0, 0, 0]], "relaxed_in": "r²SCAN+rVV10", "starting_structure": "a calculated one, made by putting other elements into a structure from the Materials Project or the Crystallography Open Database and relaxing it with the learned potential PET-OMat", "slab": {"atoms": 30, "thickness_A": 16.2, "surface_cell": {"a": 7.52, "b": 7.52, "gamma": 91.9}}}, "values": {"mean_surface_energy_J_per_m2": 0.78, "work_function_eV": [2.98, 2.75], "mean_tensile_surface_stress_averaged_over_directions_N_per_m": 0.9, "outer_atoms_move_out_from_slab_middle_A": [{"Sn": -0.37, "Ba": 0.16}, {"Sr": -0.19}]}, "ground_state": {"method": "r²SCAN+rVV10", "program": "dft", "energy_above_hull_meV_per_atom": 24, "magnetic_order": "none"}, "notes_on_the_results": {"notes": ["Another cut of this face gives 0.82 J/m², as the mean of its two sides.", "The remaining notes are on the crystal's structure and ground state.", "The ground state's bands, in r²SCAN+rVV10, touch or overlap only slightly, and that functional can close a real gap."]}, "run_times": {"this_property": ["The learned potential PET-OMat, first guess at the structure, which DFT may not use (10 atoms): 7 s on 4 vCPUs (AMD EPYC).", "The learned potential PET-OMat, screening and relaxations of candidate slabs, 3 runs (at most 112 atoms): from 70 s (1 face) to 7.1 min (12 faces) on 16 vCPUs (AMD EPYC), summing to 10 min.", "r²SCAN+rVV10 relaxation in a fixed cell, 6 runs (cell with vacuum): from 99 s (30 atoms, 25 k-points, 4 steps) to 11 min (60 atoms, 15 k-points, 7 steps) on 16 vCPUs (Intel Xeon), summing to 25 min.", "r²SCAN+rVV10 single point, 11 runs: from 38 s (10 atoms, 704 k-points) to 4.2 min (60 atoms, 40 k-points, cell with vacuum) on 16 vCPUs, summing to 23 min.", "Together these used 15 vCPU-hours.", "These runs were for 6 cuts of its faces together."]}}